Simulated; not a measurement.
{"formula": "TlSrTeI", "space_group": "R3m", "property": "relaxed structure and formation energy", "method": {"name": "r²SCAN+rVV10", "program": "our DFT code", "known_error": "On layered crystals in our tests, it missed measured formation enthalpies by 0.08 eV per atom and volumes by 1.9% on average. Its competing phases and elements may have used any of our builds. Put on one zero, their energies agreed within 0.13 meV per atom in nine of ten, but about one magnetic run in fifty ended in another state."}, "notes": ["A learned potential took the relaxation's first steps, and DFT finished it. No distortion of lower symmetry was looked for, except any that an order of spins or orbitals brings, so the crystal may be unstable against one.", "The values with spin–orbit coupling rest on a further run, with no atom moved. All the others leave it out. In our tests on six compounds, our DFT code and VASP differed by 0.01 eV per atom on average in the coupling's effect on the formation energy.", "The hull is built from a list of measured and predicted phases of these elements, in the same method. Most of those were relaxed by a learned potential and then loosely by DFT, which in a few left the potential's cell as it was.", "Without spin–orbit coupling, which lowers free atoms of Tl, Pb, Bi and Po, the cohesive energy is too high.", "Our list of phases has no other structure of this formula, so none was compared.", "Without spin–orbit coupling, the gap in r²SCAN+rVV10 of a halide of Tl or Pb is typically about 10% too narrow.", "With spin–orbit coupling a gap in r²SCAN+rVV10 is usually too narrow, so it needn't be nearer the real one than the gap without."], "values": {"formation_energy_eV_per_atom": -1.35, "energy_above_hull_meV_per_atom": 33, "cohesive_energy_eV_per_atom": 3.41, "band_gap_eV": 2.64, "gap_is_direct": false, "least_direct_gap_eV": 2.73, "density_g_per_cm3": 5.62, "volume_Å3_per_atom": 40.36, "magnetic_order": "none", "formation_energy_with_spin_orbit_eV_per_atom": -1.31, "band_gap_with_spin_orbit_eV": 2.29, "least_direct_gap_with_spin_orbit_eV": 2.41, "dimensions_of_bonding": 2, "is_polar": true, "nearest_neighbours_Å": {"Sr–Te": 3.26, "Tl–Te": 3.3, "Sr–I": 3.35}, "neighbours": {"Tl": "3 Te at 3.30 Å [TlTe₃ trigonal pyramid]", "Sr": "3 Te at 3.26 Å and 3 I at 3.35 Å [SrTe₃I₃ octahedron]", "Te": "3 Sr at 3.26 Å and 3 Tl at 3.30 Å", "I": "3 Sr at 3.35 Å"}, "lowest_mixture_of_other_formulas": [{"formula": "SrTe", "space_group": "Fm-3m", "share_of_atoms": 0.333, "formation_energy_eV_per_atom": -2.04, "structure_is_from": "the Materials Project"}, {"formula": "TlSr2I5", "space_group": "P2_1/c", "share_of_atoms": 0.333, "formation_energy_eV_per_atom": -1.652, "structure_is_from": "the Materials Project"}, {"formula": "Tl5Te2I", "space_group": "I4/mcm", "share_of_atoms": 0.333, "formation_energy_eV_per_atom": -0.456, "structure_is_by_analogy": true}], "energy_above_that_mixture_meV_per_atom": 33}, "structure": {"cell": {"a": 4.687, "c": 25.457}, "sites": [["Tl", "3a", 0, 0, 0], ["Sr", "3a", 0, 0, 0.1876], ["Te", "3a", 0, 0, 0.5926], ["I", "3a", 0, 0, 0.7769]], "relaxed_in": "r²SCAN+rVV10", "before_relaxation": {"source": "a calculated one from the Alexandria database", "space_group": "R3m", "cell": {"a": 4.769, "c": 26.15}, "sites": [["Tl", "3a", 0, 0, 0], ["Sr", "3a", 0, 0, 0.1916], ["Te", "3a", 0, 0, 0.5947], ["I", "3a", 0, 0, 0.7835]]}}, "notes_on_the_results": {"notes": ["Through its 3 Te, Tl shares edges with 3 Sr, and corners with 6 Tl (Tl–Te–Tl 91°) and 3 Sr. Through its 3 Te and 3 I, Sr shares edges with 3 Tl and 6 Sr, and corners with 3 Tl.", "The strongest bonds, judged by their lengths, form layers, and the shortest contact between those is Tl–I at 3.90 Å.", "The formation energy is relative to hcp Tl, fcc Sr (ferromagnetic in r²SCAN+rVV10, unlike the real metal; the moments lower that metal by about 8 meV per Sr atom), trigonal Te and solid I₂.", "No moments survive from a start with parallel spins.", "The band gap is indirect, from the zone-boundary point k = (0, 0, 1.5) to the zone-boundary point k = (0.5, 0, 0.5). The least direct gap lies at the zone-boundary point k = (0, 0, 1.5). Here k is in the reciprocal axes of the conventional cell."]}, "run_times": {"relaxation_and_ground_state": ["The learned potential PET-MAD, first guess at the structure, which DFT may not use (4 atoms): 13 s on 4 vCPUs (Intel Xeon).", "Our DFT code, r²SCAN+rVV10 single point, 2 runs (4 atoms): 6 s (49 k-points) and 10 s (50 k-points, spin-polarised) on 4 vCPUs (Intel Xeon).", "Our DFT code, r²SCAN+rVV10 relaxation, 2 runs (4 atoms): 14 s (50 k-points, 7 steps) and 23 s (256 k-points, 4 steps) on 4 vCPUs (Intel Xeon).", "Our DFT code, r²SCAN+rVV10 single point with band energies, 2 runs (4 atoms, 64 k-points): 11 s (bands at 9 k-points) and 15 s (bands at 48 k-points) on 4 vCPUs (Intel Xeon).", "Our DFT code, r²SCAN+rVV10+SOC single point with band energies (4 atoms, 49 k-points, bands at 9 k-points): 17 s on 4 vCPUs (Intel Xeon).", "Our DFT code, r²SCAN+rVV10+SOC single point with band energies (4 atoms, 49 k-points, with a search for the band edges over many further k-points): 7 s on 16 vCPUs (Intel Xeon).", "Together these used 9.1 vCPU-minutes."]}}